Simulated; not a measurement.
{"fragment": "Mo(CO)", "formula": "MoCO", "face": "Mo₅Si₃(110)", "about": "Part of a network of reactions for the thermal atomic layer deposition of Mo5Si3 on itself. The slab was cut from the crystal at rev-vdW-DF2's lattice (a = 9.661, c = 4.905 Å), and is 6.8 Å thick, with its lowest 39% of atoms held and Si outermost. In rev-vdW-DF2 it had the lowest surface energy of 18 endings of 3 low-index faces that aren't polar, each in its smallest cell, at chemical potentials midway between those of the film's equilibria with its two neighbouring solids. In rev-vdW-DF2's tests of this slab with Cl, CO and an adatom, a finer k-mesh than the energies' moved an energy of adsorption by up to 0.01 eV (0.7%), a wider cell (where the site was the same) by 0.010 eV (0.5%), and more held layers by 0.11 eV (5.8%), where the percentages are of those energies' mean size.", "method": "Plane-wave PAW DFT. rev-vdW-DF2 made the structures and vibrations, from starts that learned potentials proposed, and r²SCAN+rVV10, optB88-vdW and RPBE are single points on those structures. optB88-vdW is close kin to rev-vdW-DF2, so their agreement shows little, and RPBE has no dispersion, so it binds large fragments too weakly. A star marks what is adsorbed. Each fragment is alone in its cell on a clean face, where a film that grows is crowded and rough. Energies are electronic, with no zero-point energy unless they say so. The slab is Mo30Si24, with its lowest 21 atoms held, in a cell of 1.01 nm² by 22.5 Å, with a dipole correction. Its k-mesh is 2×2 shifted for structures and 3×3 for energies, which are extrapolated from a Gaussian smearing of 0.2 eV. Each energy had a search for lower electronic states. rev-vdW-DF2's also tested for a magnet, and the other methods have spin only where it found one. Free molecules and solids were relaxed in rev-vdW-DF2 too, in cells and meshes of their own, and each method has one cutoff for them and the slab. Atoms count as bonded within 1.22 times the sum of their covalent radii plus 0.1 Å, and hollows of different stacking aren't told apart. Wavenumbers are with the slab held still, so by the reduced mass the stretch of a bond to one of its atoms is too low, by up to about half where that atom is much the lighter.", "search": "The learned potential PET-MAD relaxed 112 starts, which were made by docking it at random sites. It then tried 64 changes to the lowest. Another learned potential relaxed 144 more starts. DFT relaxed 2 of the proposed structures.", "known_errors": ["Against 9 binding energies of H, O and small molecules on Ru, Rh and Ir, derived from measurements, the mean absolute error was 0.33 eV (29% of the mean size) in rev-vdW-DF2, 0.49 (43%) in r²SCAN+rVV10, 0.33 (29%) in optB88-vdW and 0.29 (25%) in RPBE. In rev-vdW-DF2, all of them were too strong. RPBE's error is mostly that of NH₃ and two alkanes, which it binds too weakly or not at all. In rev-vdW-DF2, 7 differences between them of over 0.2 eV (0.61 on average) were 25% off, and 100% had the right sign. So rev-vdW-DF2 missed our pass mark (0.2 eV and 25%, with differences under 50% off and 85% right in sign). Trends between faces are barely tested. No measured case had a halogen, a precursor or a large ligand, or was on Mo or a compound.", "In all 26 whole reactions that were checked against tabulated enthalpies (of metal halides, carbonyls and RuO₄), all four methods put the way from the gaseous precursor to the film too far uphill, by a mean 1.6 to 1.9 eV a molecule (47% to 57% of the mean size). Their spread doesn't show this error, and how it's shared among the steps is unknown.", "A random 75 early fragments were searched again, about three times as hard and from another seed. In rev-vdW-DF2 that found a state over 0.1 eV lower (3% of a mean formation energy) in 6 of them, by at most 0.8 eV. The larger ones among them had had about 50 to 65 starts on PET-MAD, where later ones have 112."], "formation_energy_eV": {"reaction": "Mo(solid) + CH4(g) + H2O(g) → Mo(CO)* + 3 H2(g)", "rev-vdW-DF2": 1.92, "r²SCAN+rVV10": 2.09, "optB88-vdW": 1.89, "RPBE": 2.29, "range": "0.40 eV, 20% of their mean size (0.20 eV without RPBE)", "signs": "agree"}, "in_rev-vdW-DF2": {"bonded": "Mo to 3 Mo and 3 Si; C to 2 Mo", "bonds_to_the_slab_Å": {"Mo1–Si(s)": [2.37, 2.43, 2.5], "Mo1–Mo(s)": [2.89, 2.9, 3.14], "C2–Mo(s)": [2.09, 2.15]}, "own_bonds_Å": {"Mo1–C2": 2.25, "Mo1–O3": 2.08, "C2–O3": 1.29}, "bader_charge_e": -0.53, "bader_charges_e": {"Mo1": 0.48, "C2": 0.07, "O3": -1.08}, "work_function_eV": {"clean": 4.92, "with_it": 4.86}, "d_band_centre_of_the_bonded_atoms_when_clean_eV": -0.34, "largest_move_of_a_slab_atom_Å": 0.24, "wavenumbers_cm-1": "116 143 193 212 307 363 370 478 1265", "structure_Å": "Mo1 0.00 0.00 0.74; C2 -2.25 0.11 0.60; O3 -1.79 -0.07 1.79; Mo(s) 0.73 0.61 -2.00; Si(s) -0.83 -1.33 -1.04; Mo(s) 1.85 -1.86 -0.99; Mo(s) -1.77 1.54 -0.94; Si(s) 2.36 0.54 0.11; Si(s) 0.62 2.26 0.08; Mo(s) -3.59 -0.50 -0.88"}, "run_times": ["a search for a fragment's poses with the learned potential PET-MAD (57 atoms): 703 s on 16 vCPUs (Intel Xeon).", "relaxations with a learned potential, and not DFT (57 atoms): 12 s on one shared H100.", "rev-vdW-DF2 relaxation of a slab, 3 runs (54 to 57 atoms): 20 to 469 s each on 16 vCPUs (AMD EPYC, Intel Xeon).", "rev-vdW-DF2 single point on a slab, with a search for lower electronic states, 3 runs (54 to 57 atoms): 14 to 317 s each on 16 vCPUs (AMD EPYC, Intel Xeon).", "r²SCAN+rVV10 single point on a slab, with a search for lower electronic states, 2 runs (54 to 57 atoms): 105 to 328 s each on 16 vCPUs (Intel Xeon).", "optB88-vdW single point on a slab, with a search for lower electronic states, 2 runs (54 to 57 atoms): 19 to 33 s each on 16 vCPUs (AMD EPYC, Intel Xeon).", "RPBE single point on a slab, with a search for lower electronic states, 2 runs (54 to 57 atoms): 16 to 33 s each on 16 vCPUs (AMD EPYC).", "rev-vdW-DF2 force constants of an adsorbate by finite differences in the DFT code (57 atoms): 326 s on 16 vCPUs (AMD EPYC)."]}